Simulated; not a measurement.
{"film": "amorphous In–Sn oxide (In:Sn = 1:1)", "defect": "an oxygen vacancy", "series": "Oxygen vacancies in amorphous In–Sn oxide (In:Sn = 1:1), from site to site", "method": "Plane-wave PAW DFT in our DFT code, at the one k-point (¼, ¼, ¼) and at the film's own fixed lattice. r²SCAN found the structures, with the middle of a smooth cutoff at 330 eV in the searches and then at 540 eV. HSE06, DD-PBE0 and HISS are single points at those structures, at 510 eV. DD-PBE0 has 1/ε∞ = 0.252 of exact exchange, by the film's calculated ε∞, and HISS is a double range-separated hybrid. An even number of electrons was relaxed without spin, and then tested for a lower magnetic state in r²SCAN, but in the hybrids only at saddles with a narrow gap. \"HSE06, relaxed\" is no single point, but has each structure converged again in HSE06. At each charge DFT relaxed starting structures about the site, and for a full shell that stayed there a learned potential proposed more. The lowest form at the site was taken, which needn't be the lowest in the cell. Where hops were searched, it then settled, step by step, into any lower minimum that it reaches with its electrons kept, either over less than 0.2 eV or, if that minimum is no hop away, by a way no higher than its lowest hop. Values are for the settled form unless they say otherwise. A vacancy lies at that O site of the perfect film which is left over when all O are matched to those by the least movement, so it can move while trapped electrons stay on some of the same metals. An ionised one often settles at another site, and its main level then includes that move. Annealing, which wasn't done, would let an ionised one find lower sites and the glass close up further about it, and so raise its levels. Where no other start held two electrons, some moved metals or an O by 1 to 3 Å to make room for them, and how fast such a form arises is unknown. A formation energy has the Fermi level at the conduction edge, counts O from ½O₂ and H from ½H₂ at rest, and has Kumagai and Oba's correction for a charge's images. A level (q/q′) is the Fermi level at which those charges tie. Levels are counted from the same method's conduction edge in the perfect cell, with its atoms at rest, so a negative one is in the gap and a positive one in the band. That edge is at Γ, from a 2×2×2 mesh. Electrons that spread over more than a quarter of the atoms are the band's, and give no value. Atoms' shares and charges, lengths and harmonic wavenumbers are r²SCAN's. A free energy adds the ideal gas and three modes for each atom that comes or goes, and no other change in the film's vibrations or edges. To see whether the glass itself had relaxed, each full shell's form was undone, with any missing O put back in the best of up to 25 holes. A form one hop away wasn't, and may include such a gain. It's the end of one of the lowest few hops, and others may end lower. A metal counts as bonded to O and to H within 2.65 and 2.45 Å for In and 2.6 and 2.35 Å for Sn. A bond to O is broken or made if it passes that by 0.15 Å on both sides. Coordinates are in Å from the O, the vacant site, the H or the middle of two H.", "film's_making": "The film is modelled by 6 cubic and periodic cells of 154 atoms, with no surface and no hydrogen of their own. They're fully oxidised (In at +3, Sn at +4), so no cation dopes them, and they have no carriers. A learned potential cooled each from a melt, at 30 K/ps from 1,900 to 700 K, at no pressure. Its cations began mixed at random, and cells so small can't show whether they would separate. 1 more of this film's cells was dropped for beginning to crystallise. r²SCAN relaxed the cells to zero pressure, though a cube keeps a shear stress, mostly of 1 to 2 GPa, and aged them: it put a vacancy (neutral, and +2) or a proton at each O, or a hydride beside each metal atom, relaxed, undid that and relaxed again, and kept forms that were over 0.04 eV lower with no O–O or metal–metal bond. A wider search can still find lower ones. A sputtered or ALD film isn't made so, and its structure may differ.", "known_errors": "A random sample of defects was repeated, across some tens of amorphous oxides of In or Sn with various other cations. At the same structures, 34 r²SCAN levels differed in VASP by 0.03 eV, and 70 formation energies by 0.05 (root mean squares; 2 and 4% of the gap). From each method's conduction edge, 136 levels lay on average 0.53 eV higher in r²SCAN than in the RPA with G₀W₀'s edge, and 0.38 higher in HSE06 (20 and 14% of G₀W₀'s gap). DD-PBE0's and HISS's differed from the RPA's by 2 and 4% of it (root mean squares), though their gaps are 19 and 23% wider. None of those was a one-electron level, or that of a hydroxyl's own search. The following tests are of the same methods in amorphous In–Ga–Zn oxides, and not in this film. At 34 sites r²SCAN's search was repeated with twice the effort and another seed. Of their 60 forms, 49 kept their energy within 0.05 eV. Seven came out lower, by up to 0.4 eV (about 30% of r²SCAN's gap), and four higher, by up to 0.75. Forms in five compositions were relaxed again in cells eight times as large, in r²SCAN at the lower cutoff and with no new search. Some bare vacancies then gave their electrons to the band, and fell by 0.4 to 1.5 eV (30% of r²SCAN's gap or more), so the small cell can hold forms that a film wouldn't. They were all three neutral ones whose filled level lay within 0.3 eV of the conduction edge, three of 13 from there to 0.7, and seven of nine at +1 within 0.6, but none of 13 deeper forms. With electrons kept at the defect, 39 levels moved by 0.05 eV (root mean square; 4% of that gap), and 81 formation energies by 0.06, but 20 others, in which more than five atoms move over 0.5 Å, by 0.18 (15%). Where the ionised vacancy barely stays at its site, how far it settles depends on the search. ", "lab_check": "Nothing that this method gives for defects in this film has been checked against measurements. Against six measured amorphous oxides with Sn or Mg, HSE06's gaps were on average 31% too narrow, and HISS's and DD-PBE0's 12 and 15% off (root mean squares). What follows is of the same method in oxides of In, Ga and Zn alone. We found no measured thermodynamic level or formation energy of this defect in an amorphous film, so those and their trends with composition are unchecked. In crystalline ZnO, each method makes the vacancy deep, with no stable +1 charge, as is observed. Its filled level's depth there was 32% (1.0 eV) less than its absorption peak's energy in HSE06, which misses our bar of 0.8 eV, and 9 to 11% less in DD-PBE0 and HISS. With no bar set, 53 neutral vacancies' filled levels in amorphous InGaZnO₄ were compared with the mean optical depths of states in two sorts of transistor, which were put down to vacancies only by comparison with DFT. On average HSE06's were 17 and 31% too shallow, DD-PBE0's 36 and 13% too deep, and HISS's within 15%. HSE06's gap of amorphous InGaZnO₄ is 21% under measured ones, and DD-PBE0's and HISS's are 8 to 9% over.", "cell": {"atoms": "In28 Sn28 O98", "side_Å": 12.61, "film's_density_g/cm³": 6.7}, "site": "cell 3, site 137 (In2Sn2), an O that was chosen at random, apart from its cell's others", "that_O_in_the_perfect_film": {"its_metals_(and_how_many_O_each_has)": "Sn at 2.09 Å (6 O), In at 2.14 Å (6 O), Sn at 2.27 Å (6 O), In at 2.34 Å (5 O)", "Bader_charge_e": -1.31, "electron's_potential_energy_over_the_mean_at_O_eV": -0.14, "atoms_within_3.5_Å_xyz": "O 0.00 0.00 0.00; Sn -0.17 -2.08 -0.08; In -0.67 0.17 2.02; Sn 0.83 2.11 -0.01; In -2.12 0.41 -0.92; O -1.06 2.31 -0.77; O -1.97 -1.70 -1.08; O -2.59 0.43 1.19; O -1.34 -1.89 1.75; O 0.12 2.27 1.84; O 1.66 1.69 -1.75; O 0.90 -2.27 -1.79; O 2.96 -0.92 -0.14; O 1.18 -0.60 2.89; O 1.24 -2.80 1.17; O 2.75 1.72 0.74"}, "cell's_gap_eV": {"r²SCAN": 0.71, "HSE06": 1.7, "DD-PBE0": 2.42, "HISS": 2.7, "HSE06, relaxed": 1.74}, "calculated_static_permittivity_in_the_correction": 15.3, "charges": [{"charge": "+2", "starting_structures": "29, of which 6 went to another place or bonding", "film's_change": {"furthest_move": "O by 1.42 Å", "move_over_0.5_Å": "9 O, 2 In and 3 Sn", "bonds_broken": "4 In–O and 3 Sn–O", "bonds_made": "4 In–O and 3 Sn–O"}, "atoms_within_3.5_Å_xyz": "O -0.85 1.63 0.05; In -0.64 0.28 1.74; Sn -0.07 -2.33 -0.08; O -0.95 -1.81 1.65; O -1.85 -1.61 -0.97; Sn 1.02 2.63 -0.07; O 1.24 -0.27 2.56; O 2.76 -0.88 -0.17; O 1.69 1.77 -1.72; O 0.86 -2.24 -1.85; In -3.01 0.13 -0.58; O -2.72 0.06 1.53; O 2.73 1.76 0.77; O 1.40 -2.92 1.11", "formation_energy_eV": {"r²SCAN": 3.26, "HSE06": 3.41, "DD-PBE0": 4.05, "HISS": 4.65, "HSE06, relaxed": 3.47}, "of_which_the_images'_correction_in_r²SCAN_eV": 0.31, "a_lower_form_one_hop_away": {"hop": "the vacancy moves", "barrier_in_r²SCAN_eV": 0.56, "formation_energy_eV": {"r²SCAN": 2.38, "HSE06": 2.52, "DD-PBE0": 3.17, "HISS": 3.69, "HSE06, relaxed": 2.57}}}, {"charge": "+1", "starting_structures": "5, of which 1 gave electrons to the conduction band", "trapped_electrons": {"of_the_highest_filled_level": "Sn with 5 O has 19% (and gains 0.40 e), In with 5 O has 12% (and gains 0.20 e)", "closest_of_those_metals": "Sn–In at 3.05 Å, against 3.12 in the perfect film"}, "film's_change": {"furthest_move": "In by 0.70 Å", "move_over_0.5_Å": "2 In", "bonds_broken": "1 Sn–O", "bonds_made": "2 In–O"}, "trapped_electrons'_Kohn–Sham_level_eV": {"r²SCAN": -0.33, "HSE06": -0.74, "DD-PBE0": -1.4, "HISS": -1.27, "HSE06, relaxed": -0.79}, "formation_energy_eV": {"r²SCAN": 3.69, "HSE06": 3.66, "DD-PBE0": 4.0, "HISS": 4.5, "HSE06, relaxed": 3.7}, "of_which_the_images'_correction_in_r²SCAN_eV": 0.09}, {"charge": "0", "starting_structures": "34", "trapped_electrons": {"of_the_highest_filled_level": "In with 4 O has 16% (and gains 0.51 e), Sn with 5 O has 16% (and gains 0.59 e)", "closest_of_those_metals": "In–Sn at 2.77 Å, against 3.12 in the perfect film"}, "film's_change": {"furthest_move": "O by 0.90 Å", "move_over_0.5_Å": "1 O and 2 In", "bonds_broken": "2 In–O and 1 Sn–O", "bonds_made": "2 In–O and 1 Sn–O"}, "atoms_within_3.5_Å_xyz": "In -0.51 0.06 1.72; Sn -0.16 -2.02 -0.09; O -0.93 2.20 -0.49; Sn 0.99 2.37 0.02; O -2.45 0.62 1.22; O -2.04 -1.67 -1.10; O 1.68 1.69 -1.71; O 0.87 -2.25 -1.83; In -2.94 0.17 -0.71; O 2.90 -0.93 -0.16; O -1.56 -1.88 1.85; O 1.27 -0.59 2.83; O 1.23 -2.84 1.19; O 2.78 1.69 0.78", "trapped_electrons'_Kohn–Sham_level_eV": {"r²SCAN": -0.48, "HSE06": -0.96, "DD-PBE0": -1.61, "HISS": -1.46, "HSE06, relaxed": -1.14}, "formation_energy_eV": {"r²SCAN": 3.57, "HSE06": 3.31, "DD-PBE0": 3.34, "HISS": 3.7, "HSE06, relaxed": 3.29}}], "level_(+2/0)_from_the_conduction_edge_eV": {"r²SCAN": 0.15, "HSE06": -0.05, "DD-PBE0": -0.36, "HISS": -0.48, "HSE06, relaxed": -0.09}, "that_level_with_the_lower_forms_one_hop_away_eV": {"r²SCAN": 0.6, "HSE06": 0.4, "DD-PBE0": 0.09, "HISS": 0.01, "HSE06, relaxed": 0.36}, "stable_charge_at_the_conduction_edge,_before_any_hop": {"r²SCAN": "+2", "HSE06": "0", "DD-PBE0": "0", "HISS": "0", "HSE06, relaxed": "0"}, "those_methods_agree_on_it": false, "levels_with_every_charge_at_the_chosen_site_eV": {"(+2/+1)": {"r²SCAN": 0.43, "HSE06": 0.25, "DD-PBE0": -0.05, "HISS": -0.15, "HSE06, relaxed": 0.22}, "(+1/0)": {"r²SCAN": -0.12, "HSE06": -0.35, "DD-PBE0": -0.66, "HISS": -0.8, "HSE06, relaxed": -0.41}}, "correlation_energy_U_there,_the_second_electron's_level_less_the_first's_eV": {"r²SCAN": -0.55, "HSE06": -0.6, "DD-PBE0": -0.61, "HISS": -0.65, "HSE06, relaxed": -0.63}, "notes": ["At charge +2, the film doesn't go back once the defect is undone, but in r²SCAN stays 0.11 eV over where it began.", "At charge +1, in r²SCAN, the highest filled level lies over the conduction edge or within 0.6 eV of it, so in a larger cell the band may take its electrons.", "At charge +1, the program warns of unconfirmed_state in relaxed HSE06.", "In HSE06, DD-PBE0, HISS and relaxed HSE06, the other charge is the stable one after that hop."], "note_on_the_runs": "A run of rough relaxations has up to four, with the time of all and the steps of the longest.", "run_times": ["rough r²SCAN relaxations of a search, in our DFT code, 37 runs (153 to 154 atoms): 69 to 1,376 s each on 4 vCPUs (AMD EPYC, AMD EPYC 9755, Intel Xeon).", "relaxations with a learned potential, and not DFT, 2 runs (153 atoms): 3 to 9 s each on one shared H100.", "r²SCAN relaxation and single point, in our DFT code, 5 runs (153 to 154 atoms): 162 to 465 s each on 8 vCPUs (AMD EPYC, Intel Xeon).", "single points in HSE06, DD-PBE0, HISS, with the search for lower states, in our DFT code, 4 runs (153 to 154 atoms): 45 to 146 s each on one H100.", "HSE06 relaxation and single point, in our DFT code, 4 runs (153 to 154 atoms): 20 to 69 s each on one H100.", "the molecule O₂ in each method, in our DFT code (2 atoms): 72 s on one H200.", "r²SCAN force constants by finite differences, in our DFT code (154 atoms): 269 s on 8 vCPUs (Intel Xeon).", "single points in r²SCAN, HSE06, DD-PBE0, HISS, with the search for lower states, in our DFT code (154 atoms): 137 s on one H100.", "single points in HSE06, with the search for lower states, in our DFT code (154 atoms): 36 s on one H100."]}